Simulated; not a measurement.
{"formula": "KBa2P5O15", "space_group": "Pc", "property": "electric field gradients and quadrupole couplings", "method": {"name": "r²SCAN", "program": "dft", "known_error": "In our tests on 74 crystals, 83 quadrupole couplings of various elements lay typically 10% from the measured ones, and within 25% four times in five, though small ones can be far off."}, "notes": ["The gradients are for atoms at rest. Vzz is the tensor's principal value of largest size. A coupling is the size of eQVzz/h, for the isotope's tabulated quadrupole moment Q (Stone, IAEA, INDC(NDS)-0833, 2021). A site's number counts its element's sites in the structure's order.", "The remaining notes are on the crystal's structure and ground state.", "The gap in r²SCAN is typically 20 to 30% too narrow, by our tests."], "caution": "Some of these results are doubtful; see the notes after them.", "structure": {"cell": {"a": 8.651, "b": 7.33, "c": 13.798, "beta": 128.36}, "sites": [["K", "2a", 0, 0.1435, 0.0025], ["Ba", "2a", 0.1784, 0.336, 0.3782], ["Ba", "2a", 0.5906, 0.3711, 0.2899], ["P", "2a", 0.091, 0.3999, 0.6072], ["P", "2a", 0.3821, 0.1611, 0.9825], ["P", "2a", 0.4149, 0.8465, 0.2823], ["P", "2a", 0.7582, 0.3464, 0.6189], ["P", "2a", 0.8024, 0.0477, 0.1854], ["O", "2a", 0.1966, 0.4483, 0.1984], ["O", "2a", 0.2381, 0.2337, 0.6443], ["O", "2a", 0.2753, 0.0048, 0.4737], ["O", "2a", 0.3237, 0.2132, 0.8508], ["O", "2a", 0.3558, 0.3296, 0.0324], ["O", "2a", 0.4159, 0.0475, 0.2714], ["O", "2a", 0.5743, 0.3544, 0.4882], ["O", "2a", 0.5945, 0.2641, 0.8328], ["O", "2a", 0.6101, 0.1166, 0.0546], ["O", "2a", 0.7609, 0.166, 0.6845], ["O", "2a", 0.8145, 0.1231, 0.2905], ["O", "2a", 0.8112, 0.5, 0.7049], ["O", "2a", 0.9367, 0.3012, 0.6159], ["O", "2a", 0.9699, 0.0834, 0.1843], ["O", "2a", 0.9908, 0.4439, 0.4748]], "relaxed_in": "r²SCAN", "starting_structure": "a measured one from the Crystallography Open Database"}, "values": {"sites": {"K": {"Vzz_1e21_V_per_m2": 1.44, "asymmetry": 0.76, "Vzz_axis": "at 70° to its shortest bond (to O)", "isotope": "39K", "quadrupole_coupling_size_MHz": 2.09, "highest_NQR_line_MHz": 1.14}, "Ba1": {"Vzz_1e21_V_per_m2": 3.98, "asymmetry": 0.9, "isotope": "137Ba", "quadrupole_coupling_size_MHz": 22.7, "highest_NQR_line_MHz": 12.8}, "Ba2": {"Vzz_1e21_V_per_m2": 10.4, "asymmetry": 0.35, "isotope": "137Ba", "quadrupole_coupling_size_MHz": 59.5, "highest_NQR_line_MHz": 30.4}, "P1": {"Vzz_1e21_V_per_m2": -7.09, "asymmetry": 0.57}, "P2": {"Vzz_1e21_V_per_m2": -7.37, "asymmetry": 0.63}, "P3": {"Vzz_1e21_V_per_m2": -9.0, "asymmetry": 0.5}, "P4": {"Vzz_1e21_V_per_m2": -8.16, "asymmetry": 0.63}, "P5": {"Vzz_1e21_V_per_m2": -7.87, "asymmetry": 0.62}, "O1": {"Vzz_1e21_V_per_m2": 7.77, "asymmetry": 0.27, "isotope": "17O", "quadrupole_coupling_size_MHz": 4.81, "highest_NQR_line_MHz": 1.42}, "O2": {"Vzz_1e21_V_per_m2": 12.9, "asymmetry": 0.46, "isotope": "17O", "quadrupole_coupling_size_MHz": 8.0, "highest_NQR_line_MHz": 2.31}, "O3": {"Vzz_1e21_V_per_m2": 7.79, "asymmetry": 0.11, "isotope": "17O", "quadrupole_coupling_size_MHz": 4.82, "highest_NQR_line_MHz": 1.44}, "O4": {"Vzz_1e21_V_per_m2": 13.7, "asymmetry": 0.53, "isotope": "17O", "quadrupole_coupling_size_MHz": 8.5, "highest_NQR_line_MHz": 2.43}, "O5": {"Vzz_1e21_V_per_m2": 8.16, "asymmetry": 0.38, "isotope": "17O", "quadrupole_coupling_size_MHz": 5.05, "highest_NQR_line_MHz": 1.47}, "O6": {"Vzz_1e21_V_per_m2": 8.17, "asymmetry": 0.25, "isotope": "17O", "quadrupole_coupling_size_MHz": 5.06, "highest_NQR_line_MHz": 1.5}, "O7": {"Vzz_1e21_V_per_m2": 8.03, "asymmetry": 0.27, "isotope": "17O", "quadrupole_coupling_size_MHz": 4.97, "highest_NQR_line_MHz": 1.47}, "O8": {"Vzz_1e21_V_per_m2": 8.05, "asymmetry": 0.15, "isotope": "17O", "quadrupole_coupling_size_MHz": 4.98, "highest_NQR_line_MHz": 1.49}, "O9": {"Vzz_1e21_V_per_m2": 13.9, "asymmetry": 0.32, "isotope": "17O", "quadrupole_coupling_size_MHz": 8.62, "highest_NQR_line_MHz": 2.54}, "O10": {"Vzz_1e21_V_per_m2": 13.6, "asymmetry": 0.31, "isotope": "17O", "quadrupole_coupling_size_MHz": 8.43, "highest_NQR_line_MHz": 2.48}, "O11": {"Vzz_1e21_V_per_m2": 7.98, "asymmetry": 0.14, "isotope": "17O", "quadrupole_coupling_size_MHz": 4.94, "highest_NQR_line_MHz": 1.48}, "O12": {"Vzz_1e21_V_per_m2": 7.82, "asymmetry": 0.34, "isotope": "17O", "quadrupole_coupling_size_MHz": 4.84, "highest_NQR_line_MHz": 1.42}, "O13": {"Vzz_1e21_V_per_m2": 13.8, "asymmetry": 0.33, "isotope": "17O", "quadrupole_coupling_size_MHz": 8.57, "highest_NQR_line_MHz": 2.52}, "O14": {"Vzz_1e21_V_per_m2": 7.64, "asymmetry": 0.16, "isotope": "17O", "quadrupole_coupling_size_MHz": 4.73, "highest_NQR_line_MHz": 1.41}, "O15": {"Vzz_1e21_V_per_m2": 7.6, "asymmetry": 0.27, "isotope": "17O", "quadrupole_coupling_size_MHz": 4.71, "highest_NQR_line_MHz": 1.39}}}, "ground_state": {"method": "r²SCAN", "program": "dft", "energy_above_hull_meV_per_atom": 6, "magnetic_order": "none"}, "notes_on_the_results": {"notes": ["Where the asymmetry is near 1, Vzz's sign and axis say little."]}, "run_times": {"this_property": ["r²SCAN single point with electric field gradients (46 atoms, 75 k-points): 29 s on 16 vCPUs (AMD EPYC)."]}}